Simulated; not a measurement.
{"series": "Core levels after adsorption of the hydrides of Ge, As, Se and Br on bare CoSi₂(111), ending in a Si–Co–Si trilayer", "what_changes": "the element", "about": "These values are gathered from the members' own records, and the series may have further members that aren't given here. A pair of members is compared in the methods that have both. The methods disagree on it if two put it in opposite orders, each by more than any stated margin, and it's otherwise too close to tell if one is within that margin. Signs are counted likewise. A percentage is null where the mean size is within the margin. Agreement between methods doesn't show that they're right.", "quantities": [{"quantity": "shift of the named atom's line from the free molecule's, in eV", "methods_and_checks": ["Plane-wave PAW DFT in VASP 6.6.1, as the difference of total energies with and without a core hole, corrected on a surface for the hole's periodic images. Each functional takes the same structure, which r²SCAN+rVV10 in our DFT code relaxed, mostly from a learned potential's proposal. Each element's binding energies are tied to one measured line, so the functionals' agreement on their size shows little, and it's their changes between members that test them. The runs have a frozen core, and on our test molecules r²SCAN's 2p shifts of Al, Si, P and S were on average 6 to 7% larger than all-electron PySCF's, by up to 0.6 eV, and some metals' were off by as large a share or more. A small shift whose initial- and final-state parts nearly cancel can be off by a larger one. A member with unlike atoms of an element gives the sort that its note names. Unless the quantity names an element, that atom can be of another element from one member to the next, as the one that binds comes first. Outside metals each face has its own zero, its vacuum level, so a change of binding energy between faces includes that of their potentials, and spectra wouldn't show it as it stands. Members can differ in their site and coverage, and their own records have the known errors."], "members": [{"member": "AsH3", "note": "3d5/2 of As in AsH3, bonded to 3 H, and to Co of the surface; counted from free AsH3's As bonded to 3 H; its sort is unchecked against measurements", "r²SCAN": -1.12, "RPBE": -1.33, "PBEsol": -1.21}, {"member": "H2Se", "note": "3d5/2 of Se in H2Se, bonded to 2 H, and to Co of the surface; counted from free H2Se's Se bonded to 2 H; its sort is unchecked against measurements", "r²SCAN": -1.06, "RPBE": -1.29, "PBEsol": -1.17}], "agreement": {"margin": 0.1, "all methods": {"on_each_member's_sign": {"agree": 2, "disagree": 0}, "on_each_pair's_order": {"agree": 0, "disagree": 0, "too_close_to_tell": 1}}, "RPBE against r²SCAN": {"on_each_member's_sign": {"agree": 2, "disagree": 0}, "on_each_pair's_order": {"agree": 0, "disagree": 0, "too_close_to_tell": 1}, "mean_difference": -0.22, "mean_absolute_difference_as_percent_of_the_mean_size": 20.2, "mean_absolute_difference_in_changes_between_members_as_percent_of_their_mean_size": null}, "PBEsol against r²SCAN": {"on_each_member's_sign": {"agree": 2, "disagree": 0}, "on_each_pair's_order": {"agree": 0, "disagree": 0, "too_close_to_tell": 1}, "mean_difference": -0.1, "mean_absolute_difference_as_percent_of_the_mean_size": 9.2, "mean_absolute_difference_in_changes_between_members_as_percent_of_their_mean_size": null}}}, {"quantity": "shift from the substrate's own line, of a surface atom that the species has changed, in eV", "methods_and_checks": ["Plane-wave PAW DFT in VASP 6.6.1, as the difference of total energies with and without a core hole, corrected on a surface for the hole's periodic images. Each functional takes the same structure, which r²SCAN+rVV10 in our DFT code relaxed, mostly from a learned potential's proposal. Each element's binding energies are tied to one measured line, so the functionals' agreement on their size shows little, and it's their changes between members that test them. The runs have a frozen core, and on our test molecules r²SCAN's 2p shifts of Al, Si, P and S were on average 6 to 7% larger than all-electron PySCF's, by up to 0.6 eV, and some metals' were off by as large a share or more. A small shift whose initial- and final-state parts nearly cancel can be off by a larger one. A member with unlike atoms of an element gives the sort that its note names. Unless the quantity names an element, that atom can be of another element from one member to the next, as the one that binds comes first. Outside metals each face has its own zero, its vacuum level, so a change of binding energy between faces includes that of their potentials, and spectra wouldn't show it as it stands. Members can differ in their site and coverage, and their own records have the known errors."], "members": [{"member": "AsH3", "note": "2p3/2 of surface Co bonded to 7 Si, and to As of the species; its sort is unchecked against measurements", "r²SCAN": -0.07, "RPBE": -0.09, "PBEsol": -0.08}, {"member": "H2Se", "note": "2p3/2 of surface Co bonded to 7 Si, and to Se of the species; its sort is unchecked against measurements", "r²SCAN": -0.19, "RPBE": -0.2, "PBEsol": -0.18}], "agreement": {"margin": 0.1, "all methods": {"on_each_member's_sign": {"agree": 1, "disagree": 0, "too_close_to_tell": 1}, "on_each_pair's_order": {"agree": 0, "disagree": 0, "too_close_to_tell": 1}}, "RPBE against r²SCAN": {"on_each_member's_sign": {"agree": 1, "disagree": 0, "too_close_to_tell": 1}, "on_each_pair's_order": {"agree": 1, "disagree": 0}, "mean_difference": -0.015, "mean_absolute_difference_as_percent_of_the_mean_size": 11.5, "mean_absolute_difference_in_changes_between_members_as_percent_of_their_mean_size": 8.3}, "PBEsol against r²SCAN": {"on_each_member's_sign": {"agree": 1, "disagree": 0, "too_close_to_tell": 1}, "on_each_pair's_order": {"agree": 0, "disagree": 0, "too_close_to_tell": 1}, "mean_difference": 0.0, "mean_absolute_difference_as_percent_of_the_mean_size": 7.7, "mean_absolute_difference_in_changes_between_members_as_percent_of_their_mean_size": 16.7}}}]}